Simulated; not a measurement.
{"formula": "InP", "space_group": "F-43m", "property": "relaxed structure and ground state", "method": {"name": "PBEsol", "program": "dft", "in_general": "The crystal is relaxed with density functional theory in a plane-wave PAW code, using PBEsol, a GGA functional, with spin. DFT starts from a learned potential's guess (PET-MAD or PET-OMat) where that lies near the starting structure, and from the starting structure too where the guess goes far. A few collinear magnetic orders are tried wherever a moment survives, and the relaxation keeps the starting symmetry unless such an order lowers it. All this is at 0 K, for perfectly ordered crystals, without zero-point energy, spin–orbit coupling, a Hubbard U or long-range dispersion forces."}, "values": {"volume_Å3_per_atom": 25.39, "density_g_per_cm3": 4.77, "formation_energy_eV_per_atom": -0.211, "band_gap_eV": 0.57, "least_direct_gap_eV": 0.57, "magnetic_order": "none"}, "structure": {"cell": {"a": 5.878}, "sites": [["In", "4a", 0, 0, 0], ["P", "4c", 0.25, 0.25, 0.25]], "relaxed_in": "PBEsol", "starting_structure": "a measured one from the Crystallography Open Database", "before_relaxation": {"space_group": "F-43m", "cell": {"a": 5.869}, "sites": [["In", "4a", 0, 0, 0], ["P", "4c", 0.25, 0.25, 0.25]]}}, "measured": ["Measured at an unlisted temperature: a = 5.869 Å (Wyckoff, Crystal Structures, volume 1, 1963; COD 9008852). The relaxed volume is 0.5% larger."], "notes_on_the_results": {"notes": ["Relaxed InP: space group F-43m, 2 atoms in the primitive cell, 25.39 Å³ per atom, 4.77 g/cm³", "Neighbours: In has 4 P at 2.55 Å [InP₄ tetrahedron]. P has 4 In at 2.55 Å.", "Formation energy: −0.211 eV per atom, from tetragonal In (space group I4/mmm) and black P (space group Cmce; measured enthalpies start from red P or else from white P, which lies higher).", "Magnetism: no moments survive from a start with parallel spins.", "Band gap (PBEsol): 0.57 eV, direct, at Γ."]}, "run_times": {"this_calculation": ["PBEsol single point, 2 runs (2 atoms): 2 s (6×6×6 k-mesh, spin-polarised) and 2 s (9×9×9 k-mesh) on 4 vCPUs (Intel Xeon).", "PBEsol relaxation (2 atoms, 7×7×7 k-mesh, 4 steps): 3 s on 4 vCPUs (Intel Xeon).", "PBEsol single point with band energies, 2 runs (2 atoms, 432 k-points): 1 s (bands at 2 k-points) and 2 s (bands at 96 k-points) on 4 vCPUs (Intel Xeon).", "Together these used 40 vCPU-seconds."]}}